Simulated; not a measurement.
{"pair": "Sr–Rh", "atomic_numbers": [38, 45], "series": ["Short-range repulsion between Sr and another atom", "Short-range repulsion between Rh and another atom"], "about": "The energy of two neutral atoms as they're pushed together, over that of the separate atoms in the same method. It sets how an ion scatters and slows in plasma etching, sputtering and implantation. Each value is that of the lowest electronic state found with the nuclei at rest. A real collision can be too fast to stay in that state, and can eject electrons, and in a solid the neighbours change the last few eV.", "method": "All-electron calculations in PySCF, spin-unrestricted, with scalar relativity (spin-free X2C), Gaussian nuclei, density fitting and no spin–orbit coupling. The basis is Dyall's uncontracted all-electron triple-zeta one, to which we added even-tempered diffuse functions, and d and f functions in its gaps. It has no counterpoise correction. Of the functionals, r²SCAN is the main one, and only ωB97M-V has a term for dispersion.", "search": "At each distance r²SCAN searched the spins and the numbers of filled σ, π, δ and φ orbitals, in the like double-zeta basis, with real orbitals and the symmetry C2v. It moved one electron at a time, tried the neighbouring distances' configurations and orbitals, and tried opposite spins on the two atoms. The other methods ranked up to twelve of its configurations within 2 eV of its lowest, in that basis. Its own lowest few and each of theirs were then run in the triple-zeta basis, where each method gives its lowest. They all start from r²SCAN's orbitals, so they can miss a state that it puts higher or lacks, as where Hartree–Fock would part the two spins further, or slide into another of the same symmetry. No solution's stability was tested, so one may be a saddle point, and too high. For each free atom, up to eight within 2 eV were run in every method. A d-block atom was also run from every high-spin filling of its s and d orbitals, and of their hybrids. Under about 100 eV, Hartree–Fock then made a like search of its own for the pair, and gives the lower of its two results. MP2 and CCSD(T) weren't run on that search's states.", "correlated_methods": "CCSD(T) is unrestricted MP2 in the triple-zeta basis, plus the difference between CCSD(T) and MP2 in the double-zeta one, without its highest empty orbitals. For the pair it's the lowest over the configurations that are lowest in r²SCAN, ωB97M-V or MP2. A run with an amplitude over 0.6 has broken down, and isn't counted, for the pair or for an atom. CCSD(T) also needs the same Hartree–Fock determinant in both bases. So under 100 eV it isn't given where a jump in the difference between their MP2 correlation energies suggests otherwise, as at about 0.2% of points. MP2 and CCSD(T) correlate the outer 25 of the 83 electrons, and are given only at distances where a gap still lies between those and the rest. In MP2 tests of four heavy pairs that freeze shallow shells, that raised the repulsion by up to 4% at 20 to 110 eV, and by up to 16% at a few eV.", "formulas": "ZBL, Kr–C and Molière aren't calculations of this pair. They're the general screened Coulomb formulas that simulators of sputtering and implantation use, with the last two on Firsov's screening length, as in SDTrimSP's manual (Mutzke et al., report IPP 2019-02).", "numerical_checks": "A sample of 89 pairs was searched again, about twice as widely. Atoms with open d shells are the hardest to search, and there is one such atom in 39 of those pairs, and two in 14. Of the sample's 1845 distances, the second search was over 0.05 eV lower at 5 (at worst by 0.08 eV, for Mg–La at 2.2 Å, or 4% of its energy of 2.11 eV), and the first at 4 (at worst by 0.12 eV, for Br–Zr at 2 Å, or 7.1% of its energy of -1.67 eV). At 24 test geometries of 12 pairs, a much finer grid, exact integrals on the same density, and dropping fewer nearly dependent functions each moved r²SCAN's repulsion by at most 0.004 eV, and at most 0.7%.", "lab_check": "This sort of pair hasn't been checked against measurements, which we have only for pairs of noble gases. Pairs of noble gases missed our check against 26 curves of 14 pairs, which were fitted to the scattering of fast beams between 1954 and 1974, and mostly come from one review (Leonas, Sov. Phys. Usp. 15, 266 (1973)). At the middles of those curves, from 0.4 to 78 eV, r²SCAN's closest approach is off by a mean 5.4% (the mark was 5%, the signed mean is +3.7% and the worst 13%), CCSD(T)'s by 5.4% and the ZBL formula's by 9.7%. In its changes between pairs, of a mean 0.61 Å, r²SCAN is off by 21% (the mark was a third), with the right sign in 219 of the 222 over 0.1 Å.", "doubts": ["Some of these results are doubtful; see the notes after them."], "free_atoms_in_r²SCAN": {"Sr": {"spin": 0, "highest_filled_level_eV": -3.58}, "Rh": {"spin": 3, "highest_filled_level_eV": -4.94, "spin_in_other_methods": {"LDA": 1}}}, "energies_eV": [{"distance_Å": 0.3, "r²SCAN": 10281.4, "LDA": 10255.1, "PBE0": 10275.1, "ωB97M-V": 10281.4, "Hartree–Fock": 10295.2, "ZBL": 10527.5, "Kr–C": 10069.2, "Molière": 10664.4}, {"distance_Å": 0.35, "r²SCAN": 6963.9, "LDA": 6942.1, "PBE0": 6959.2, "ωB97M-V": 6964.4, "Hartree–Fock": 6977.0, "ZBL": 7057.0, "Kr–C": 6746.2, "Molière": 7471.4}, {"distance_Å": 0.4, "r²SCAN": 4952.4, "LDA": 4935.3, "PBE0": 4950.3, "ωB97M-V": 4954.2, "Hartree–Fock": 4969.2, "ZBL": 4896.0, "Kr–C": 4666.5, "Molière": 5398.6}, {"distance_Å": 0.45, "r²SCAN": 3482.9, "LDA": 3469.9, "PBE0": 3480.7, "ωB97M-V": 3483.8, "Hartree–Fock": 3491.3, "MP2": 3486.1, "CCSD(T)": 3487.3, "ZBL": 3491.4, "Kr–C": 3312.2, "Molière": 3987.7}, {"distance_Å": 0.5, "r²SCAN": 2500.4, "LDA": 2489.0, "PBE0": 2498.6, "ωB97M-V": 2500.9, "Hartree–Fock": 2507.4, "MP2": 2501.8, "CCSD(T)": 2502.9, "ZBL": 2546.1, "Kr–C": 2401.7, "Molière": 2993.6}, {"distance_Å": 0.6, "r²SCAN": 1400.3, "LDA": 1391.9, "PBE0": 1399.5, "ωB97M-V": 1401.2, "Hartree–Fock": 1407.8, "MP2": 1401.4, "CCSD(T)": 1402.8, "ZBL": 1426.8, "Kr–C": 1329.4, "Molière": 1745.8}, {"distance_Å": 0.7, "r²SCAN": 840.3, "LDA": 833.7, "PBE0": 840.0, "ωB97M-V": 841.4, "Hartree–Fock": 847.7, "MP2": 841.7, "CCSD(T)": 843.2, "ZBL": 842.6, "Kr–C": 775.7, "Molière": 1050.8}, {"distance_Å": 0.8, "r²SCAN": 512.5, "LDA": 507.1, "PBE0": 512.3, "ωB97M-V": 513.6, "Hartree–Fock": 519.5, "MP2": 513.6, "CCSD(T)": 515.1, "ZBL": 517.4, "Kr–C": 470.5, "Molière": 646.4}, {"distance_Å": 0.9, "r²SCAN": 309.0, "LDA": 304.7, "PBE0": 308.9, "ωB97M-V": 310.0, "Hartree–Fock": 315.0, "MP2": 309.2, "CCSD(T)": 310.8, "ZBL": 327.5, "Kr–C": 293.7, "Molière": 404.1}, {"distance_Å": 1.0, "r²SCAN": 186.3, "LDA": 183.0, "PBE0": 186.4, "ωB97M-V": 187.3, "Hartree–Fock": 191.7, "MP2": 186.1, "CCSD(T)": 187.7, "ZBL": 212.7, "Kr–C": 187.4, "Molière": 255.8}, {"distance_Å": 1.1, "r²SCAN": 113.3, "LDA": 110.6, "PBE0": 113.5, "ωB97M-V": 114.3, "Hartree–Fock": 118.4, "MP2": 112.9, "CCSD(T)": 114.5, "ZBL": 141.1, "Kr–C": 121.4, "Molière": 163.6}, {"distance_Å": 1.2, "r²SCAN": 69.2, "LDA": 66.79, "PBE0": 69.43, "ωB97M-V": 70.13, "Hartree–Fock": 74.17, "MP2": 68.53, "CCSD(T)": 70.17, "ZBL": 95.52, "Kr–C": 79.71, "Molière": 105.5}, {"distance_Å": 1.3, "r²SCAN": 41.85, "LDA": 39.64, "PBE0": 42.11, "ωB97M-V": 42.75, "Hartree–Fock": 46.8, "MP2": 41.01, "CCSD(T)": 42.73, "ZBL": 65.79, "Kr–C": 52.83, "Molière": 68.51}, {"distance_Å": 1.4, "r²SCAN": 24.6, "LDA": 22.53, "PBE0": 24.9, "ωB97M-V": 25.49, "Hartree–Fock": 29.58, "MP2": 23.65, "CCSD(T)": 25.43, "ZBL": 46.06, "Kr–C": 35.28, "Molière": 44.75}, {"distance_Å": 1.5, "r²SCAN": 13.69, "LDA": 11.73, "PBE0": 14.04, "ωB97M-V": 14.59, "Hartree–Fock": 18.72, "MP2": 12.66, "CCSD(T)": 14.49, "ZBL": 32.72, "Kr–C": 23.72, "Molière": 29.38}, {"distance_Å": 1.6, "r²SCAN": 6.858, "LDA": 4.992, "PBE0": 7.263, "ωB97M-V": 7.783, "Hartree–Fock": 11.94, "MP2": 5.771, "CCSD(T)": 7.633, "ZBL": 23.56, "Kr–C": 16.03, "Molière": 19.38}, {"distance_Å": 1.8, "r²SCAN": 0.22, "LDA": -1.5, "PBE0": 0.706, "ωB97M-V": 1.191, "Hartree–Fock": 5.234, "MP2": -0.355, "CCSD(T)": 0.966, "ZBL": 12.66, "Kr–C": 7.41, "Molière": 8.525}, {"distance_Å": 2.0, "r²SCAN": -1.835, "LDA": -3.442, "PBE0": -1.319, "ωB97M-V": -0.937, "Hartree–Fock": 2.899, "MP2": -2.318, "CCSD(T)": -1.094, "ZBL": 7.074, "Kr–C": 3.473, "Molière": 3.797}, {"distance_Å": 2.2, "r²SCAN": -2.133, "LDA": -3.639, "PBE0": -1.618, "ωB97M-V": -1.35, "Hartree–Fock": 1.512, "MP2": -2.744, "CCSD(T)": -1.519, "ZBL": 4.076, "Kr–C": 1.645, "Molière": 1.708}], "closest_approach": {"about": "The turning point of a head-on collision with that energy in the centre-of-mass frame, by interpolating each method's energies.", "values": [{"energy_eV": 1, "distance_Å": {"r²SCAN": 1.759, "LDA": 1.695, "PBE0": 1.783, "ωB97M-V": 1.811, "MP2": 1.731, "CCSD(T)": 1.798, "ZBL": 2.748, "Kr–C": 2.334, "Molière": 2.335}, "formulas'_errors_in_%_of_r²SCAN's_distance": {"ZBL": 56.2, "Kr–C": 32.7, "Molière": 32.7}, "of_the_methods_but_Hartree–Fock": {"spread_in_%_of_r²SCAN's_distance": 6.6, "against_ZBL": "all stop the atoms closer together"}}, {"energy_eV": 3, "distance_Å": {"r²SCAN": 1.688, "LDA": 1.642, "PBE0": 1.702, "ωB97M-V": 1.719, "Hartree–Fock": 1.989, "MP2": 1.665, "CCSD(T)": 1.711, "ZBL": 2.315, "Kr–C": 2.039, "Molière": 2.059}, "formulas'_errors_in_%_of_r²SCAN's_distance": {"ZBL": 37.1, "Kr–C": 20.8, "Molière": 21.9}, "of_the_methods_but_Hartree–Fock": {"spread_in_%_of_r²SCAN's_distance": 4.6, "against_ZBL": "all stop the atoms closer together"}}, {"energy_eV": 10, "distance_Å": {"r²SCAN": 1.548, "LDA": 1.521, "PBE0": 1.554, "ωB97M-V": 1.562, "Hartree–Fock": 1.64, "MP2": 1.533, "CCSD(T)": 1.56, "ZBL": 1.88, "Kr–C": 1.722, "Molière": 1.761}, "formulas'_errors_in_%_of_r²SCAN's_distance": {"ZBL": 21.4, "Kr–C": 11.2, "Molière": 13.8}, "of_the_methods_but_Hartree–Fock": {"spread_in_%_of_r²SCAN's_distance": 2.6, "against_ZBL": "all stop the atoms closer together"}}, {"energy_eV": 30, "distance_Å": {"r²SCAN": 1.363, "LDA": 1.351, "PBE0": 1.365, "ωB97M-V": 1.369, "Hartree–Fock": 1.397, "MP2": 1.358, "CCSD(T)": 1.369, "ZBL": 1.526, "Kr–C": 1.441, "Molière": 1.495}, "formulas'_errors_in_%_of_r²SCAN's_distance": {"ZBL": 11.9, "Kr–C": 5.7, "Molière": 9.6}, "of_the_methods_but_Hartree–Fock": {"spread_in_%_of_r²SCAN's_distance": 1.4, "against_ZBL": "all stop the atoms closer together"}}, {"energy_eV": 100, "distance_Å": {"r²SCAN": 1.125, "LDA": 1.12, "PBE0": 1.126, "ωB97M-V": 1.127, "Hartree–Fock": 1.136, "MP2": 1.124, "CCSD(T)": 1.128, "ZBL": 1.188, "Kr–C": 1.146, "Molière": 1.212}, "formulas'_errors_in_%_of_r²SCAN's_distance": {"ZBL": 5.6, "Kr–C": 1.8, "Molière": 7.7}, "of_the_methods_but_Hartree–Fock": {"spread_in_%_of_r²SCAN's_distance": 0.7, "against_ZBL": "all stop the atoms closer together"}}, {"energy_eV": 300, "distance_Å": {"r²SCAN": 0.906, "LDA": 0.903, "PBE0": 0.906, "ωB97M-V": 0.907, "Hartree–Fock": 0.91, "MP2": 0.906, "CCSD(T)": 0.907, "ZBL": 0.92, "Kr–C": 0.895, "Molière": 0.965}, "formulas'_errors_in_%_of_r²SCAN's_distance": {"ZBL": 1.6, "Kr–C": -1.2, "Molière": 6.5}, "of_the_methods_but_Hartree–Fock": {"spread_in_%_of_r²SCAN's_distance": 0.4, "against_ZBL": "all stop the atoms closer together"}}, {"energy_eV": 1000, "distance_Å": {"r²SCAN": 0.665, "LDA": 0.664, "PBE0": 0.665, "ωB97M-V": 0.665, "Hartree–Fock": 0.667, "MP2": 0.665, "CCSD(T)": 0.666, "ZBL": 0.667, "Kr–C": 0.652, "Molière": 0.71}, "formulas'_errors_in_%_of_r²SCAN's_distance": {"ZBL": 0.2, "Kr–C": -2.0, "Molière": 6.7}, "of_the_methods_but_Hartree–Fock": {"spread_in_%_of_r²SCAN's_distance": 0.3, "against_ZBL": "all stop the atoms closer together"}}, {"energy_eV": 3000, "distance_Å": {"r²SCAN": 0.4721, "LDA": 0.4715, "PBE0": 0.472, "ωB97M-V": 0.4721, "Hartree–Fock": 0.4724, "MP2": 0.472, "CCSD(T)": 0.4721, "ZBL": 0.4736, "Kr–C": 0.4651, "Molière": 0.4996}, "formulas'_errors_in_%_of_r²SCAN's_distance": {"ZBL": 0.3, "Kr–C": -1.5, "Molière": 5.8}, "of_the_methods_but_Hartree–Fock": {"spread_in_%_of_r²SCAN's_distance": 0.1, "against_ZBL": "all stop the atoms closer together"}}]}, "momentum_transfer_cross_section": {"about": "The classical scattering integral of 1 − cos θ over the impact area, at that energy in the centre-of-mass frame, by our own quadrature. A calculated curve counts only where it's positive, so the pair's attraction is left out. The nuclear stopping is the energy that the moving atom loses to one at rest, integrated over the impact area, and so is that area times half its loss in a head-on collision. It's for the elements' mean masses, and leaves out electronic stopping.", "values": [{"energy_eV": 100, "area_Å²": {"r²SCAN": 4.53, "LDA": 4.48, "PBE0": 4.53, "ωB97M-V": 4.54, "MP2": 4.51, "CCSD(T)": 4.54, "ZBL": 5.15, "Kr–C": 4.75, "Molière": 5.24}, "formulas'_errors_in_%_of_r²SCAN's_area": {"ZBL": 13.8, "Kr–C": 4.9, "Molière": 15.7}, "nuclear_stopping": {"Sr on Rh": {"energy_in_the_laboratory_eV": 185, "eV_Å²": {"r²SCAN": 416.0, "ZBL": 474.0}}, "Rh on Sr": {"energy_in_the_laboratory_eV": 217, "eV_Å²": {"r²SCAN": 489.0, "ZBL": 556.0}}}}, {"energy_eV": 300, "area_Å²": {"r²SCAN": 3.0, "LDA": 2.99, "PBE0": 3.0, "ωB97M-V": 3.01, "MP2": 3.01, "CCSD(T)": 3.01, "ZBL": 3.16, "Kr–C": 2.98, "Molière": 3.42}, "formulas'_errors_in_%_of_r²SCAN's_area": {"ZBL": 5.2, "Kr–C": -0.6, "Molière": 13.8}, "nuclear_stopping": {"Sr on Rh": {"energy_in_the_laboratory_eV": 555, "eV_Å²": {"r²SCAN": 829.0, "ZBL": 872.0}}, "Rh on Sr": {"energy_in_the_laboratory_eV": 652, "eV_Å²": {"r²SCAN": 973.0, "ZBL": 1020.0}}}}, {"energy_eV": 1000, "area_Å²": {"r²SCAN": 1.72, "LDA": 1.72, "PBE0": 1.72, "ωB97M-V": 1.72, "MP2": 1.73, "CCSD(T)": 1.73, "ZBL": 1.72, "Kr–C": 1.64, "Molière": 1.94}, "formulas'_errors_in_%_of_r²SCAN's_area": {"ZBL": -0.2, "Kr–C": -4.7, "Molière": 12.7}, "nuclear_stopping": {"Sr on Rh": {"energy_in_the_laboratory_eV": 1851, "eV_Å²": {"r²SCAN": 1580.0, "ZBL": 1580.0}}, "Rh on Sr": {"energy_in_the_laboratory_eV": 2174, "eV_Å²": {"r²SCAN": 1860.0, "ZBL": 1860.0}}}}, {"energy_eV": 3000, "area_Å²": {"r²SCAN": 0.9, "LDA": 0.897, "PBE0": 0.9, "ωB97M-V": 0.9, "MP2": 0.901, "CCSD(T)": 0.901, "ZBL": 0.905, "Kr–C": 0.87, "Molière": 1.02}, "formulas'_errors_in_%_of_r²SCAN's_area": {"ZBL": 0.5, "Kr–C": -3.3, "Molière": 13.8}, "nuclear_stopping": {"Sr on Rh": {"energy_in_the_laboratory_eV": 5554, "eV_Å²": {"r²SCAN": 2480.0, "ZBL": 2500.0}}, "Rh on Sr": {"energy_in_the_laboratory_eV": 6523, "eV_Å²": {"r²SCAN": 2920.0, "ZBL": 2930.0}}}}]}, "electronic_states": {"about": "In r²SCAN. The screening is the energy as a share of the bare nuclei's repulsion. The spin is the excess of electrons with one spin over those with the other, or 2S. Where S² is well over S(S + 1), the determinant mixes several spin states, and its spin needn't be the true ground state's. Other methods' spins are given where their lowest configuration's differs. A dipole is positive if the second atom's end is. The next configuration's energy is over the lowest's, and is given only where one that was run lies within 1 eV. It has to differ in its numbers of σ, π, δ or φ electrons, or of doubly filled orbitals.", "values": [{"distance_Å": 0.3, "screening": 0.125, "electrons": "31 σ, 36 π, 12 δ, 4 φ", "spin": 1, "S²": 0.75, "highest_filled_level_eV": -2.47, "dipole_D": 3.24, "next_configuration_eV": 0.52, "starts_tried": 7}, {"distance_Å": 0.35, "screening": 0.099, "electrons": "31 σ, 36 π, 12 δ, 4 φ", "spin": 1, "S²": 0.75, "highest_filled_level_eV": -2.42, "dipole_D": 4.42, "next_configuration_eV": 1.0, "starts_tried": 21}, {"distance_Å": 0.4, "screening": 0.0805, "electrons": "33 σ, 36 π, 12 δ, 2 φ", "spin": 1, "S²": 1.76, "highest_filled_level_eV": -2.46, "dipole_D": -1.23, "spin_in_other_methods": {"LDA": 3, "PBE0": 3, "ωB97M-V": 3, "Hartree–Fock": 3}, "next_configuration_eV": 0.74, "starts_tried": 26}, {"distance_Å": 0.45, "screening": 0.0637, "electrons": "34 σ, 36 π, 12 δ, 1 φ", "spin": 3, "S²": 3.75, "highest_filled_level_eV": -2.22, "dipole_D": -0.28, "spin_in_other_methods": {"MP2": 1, "CCSD(T)": 1}, "next_configuration_eV": 0.87, "starts_tried": 24}, {"distance_Å": 0.5, "screening": 0.0508, "electrons": "35 σ, 36 π, 12 δ", "spin": 1, "S²": 0.76, "highest_filled_level_eV": -3.13, "dipole_D": 1.77, "spin_in_other_methods": {"Hartree–Fock": 3}, "next_configuration_eV": 0.46, "starts_tried": 16}, {"distance_Å": 0.6, "screening": 0.0341, "electrons": "35 σ, 36 π, 12 δ", "spin": 1, "S²": 0.75, "highest_filled_level_eV": -2.58, "dipole_D": -1.81, "next_configuration_eV": 0.89, "starts_tried": 11}, {"distance_Å": 0.7, "screening": 0.0239, "electrons": "35 σ, 36 π, 12 δ", "spin": 1, "S²": 0.75, "highest_filled_level_eV": -2.17, "dipole_D": -3.39, "next_configuration_eV": 0.75, "starts_tried": 9}, {"distance_Å": 0.8, "screening": 0.0167, "electrons": "35 σ, 36 π, 12 δ", "spin": 1, "S²": 0.76, "highest_filled_level_eV": -2.39, "dipole_D": -2.05, "starts_tried": 6}, {"distance_Å": 0.9, "screening": 0.0113, "electrons": "35 σ, 36 π, 12 δ", "spin": 1, "S²": 0.76, "highest_filled_level_eV": -2.67, "dipole_D": -1.87, "starts_tried": 6}, {"distance_Å": 1.0, "screening": 0.00757, "electrons": "35 σ, 36 π, 12 δ", "spin": 1, "S²": 0.75, "highest_filled_level_eV": -2.8, "dipole_D": -2.43, "starts_tried": 6}, {"distance_Å": 1.1, "screening": 0.00506, "electrons": "35 σ, 36 π, 12 δ", "spin": 1, "S²": 0.75, "highest_filled_level_eV": -2.85, "dipole_D": -3.03, "starts_tried": 6}, {"distance_Å": 1.2, "screening": 0.00337, "electrons": "35 σ, 36 π, 12 δ", "spin": 1, "S²": 0.75, "highest_filled_level_eV": -2.84, "dipole_D": -3.62, "starts_tried": 6}, {"distance_Å": 1.3, "screening": 0.00221, "electrons": "35 σ, 36 π, 12 δ", "spin": 1, "S²": 0.75, "highest_filled_level_eV": -2.81, "dipole_D": -4.17, "starts_tried": 6}, {"distance_Å": 1.4, "screening": 0.0014, "electrons": "35 σ, 36 π, 12 δ", "spin": 1, "S²": 0.75, "highest_filled_level_eV": -2.79, "dipole_D": -4.58, "starts_tried": 6}, {"distance_Å": 1.5, "screening": 0.000834, "electrons": "35 σ, 36 π, 12 δ", "spin": 1, "S²": 0.75, "highest_filled_level_eV": -2.82, "dipole_D": -4.78, "starts_tried": 6}, {"distance_Å": 1.6, "screening": 0.000446, "electrons": "35 σ, 36 π, 12 δ", "spin": 1, "S²": 0.75, "highest_filled_level_eV": -2.89, "dipole_D": -4.73, "starts_tried": 8}, {"distance_Å": 1.8, "screening": 1.61e-05, "electrons": "35 σ, 36 π, 12 δ", "spin": 1, "S²": 0.75, "highest_filled_level_eV": -3.09, "dipole_D": -4.23, "starts_tried": 13}, {"distance_Å": 2.0, "screening": -0.000149, "electrons": "35 σ, 36 π, 12 δ", "spin": 1, "S²": 0.75, "highest_filled_level_eV": -3.3, "dipole_D": -3.77, "next_configuration_eV": 0.99, "starts_tried": 14}, {"distance_Å": 2.2, "screening": -0.000191, "electrons": "35 σ, 36 π, 12 δ", "spin": 1, "S²": 0.76, "highest_filled_level_eV": -3.1, "dipole_D": -3.72, "next_configuration_eV": 0.07, "starts_tried": 18}]}, "convergence_with_the_basis": [{"distance_Å": 0.45, "r²SCAN_eV": {"double_zeta": 3506.5, "triple_zeta": 3482.9, "quadruple_zeta": 3478.7}, "triple_over_quadruple_in_%": 0.1}, {"distance_Å": 0.9, "r²SCAN_eV": {"double_zeta": 310.8, "triple_zeta": 309.0, "quadruple_zeta": 308.0}, "triple_over_quadruple_in_%": 0.3}, {"distance_Å": 1.4, "r²SCAN_eV": {"double_zeta": 25.23, "triple_zeta": 24.6, "quadruple_zeta": 24.45}, "triple_over_quadruple_in_%": 0.6}, {"distance_Å": 1.6, "r²SCAN_eV": {"double_zeta": 7.176, "triple_zeta": 6.858, "quadruple_zeta": 6.774}, "triple_over_quadruple_in_%": 1.2}], "against_VASP": {"about": "How close VASP's PAW files can come. These are other runs than those above: r²SCAN without spin and with Fermi smearing of 0.3 eV, for the pair and its atoms, so that both codes treat spin and occupations alike. The values are free energies. VASP had its PBE-made files, a cubic box of 11 Å and the stated cutoff. Its error is against PySCF with all electrons, and includes those of its frozen cores, its overlapping spheres, its cutoff and its box, and that of PySCF's basis. The box's reached 3.5% in tests with Cs, at 3 eV. VASP's error is given as a percentage only where the all-electron repulsion is over 3 eV. A null is a run that didn't converge or finish, as VASP's may not where its spheres overlap far.", "values": [{"distance_Å": 1.0, "all_electrons_eV": 186.0, "VASP_eV": {"Sr_sv and Rh at 400 eV": 125.7, "Sr_sv and Rh_pv at 400 eV": 204.0, "Sr_sv_GW and Rh_sv_GW at 900 eV": 209.8}, "error_in_%": {"Sr_sv and Rh at 400 eV": -32.4, "Sr_sv and Rh_pv at 400 eV": 9.7, "Sr_sv_GW and Rh_sv_GW at 900 eV": 12.8}}, {"distance_Å": 1.1, "all_electrons_eV": 113.1, "VASP_eV": {"Sr_sv and Rh at 400 eV": 81.66, "Sr_sv and Rh_pv at 400 eV": 138.3, "Sr_sv_GW and Rh_sv_GW at 900 eV": 133.0}, "error_in_%": {"Sr_sv and Rh at 400 eV": -27.8, "Sr_sv and Rh_pv at 400 eV": 22.3, "Sr_sv_GW and Rh_sv_GW at 900 eV": 17.6}}, {"distance_Å": 1.2, "all_electrons_eV": 68.96, "VASP_eV": {"Sr_sv and Rh at 400 eV": 56.77, "Sr_sv and Rh_pv at 400 eV": 92.1, "Sr_sv_GW and Rh_sv_GW at 900 eV": 81.63}, "error_in_%": {"Sr_sv and Rh at 400 eV": -17.7, "Sr_sv and Rh_pv at 400 eV": 33.6, "Sr_sv_GW and Rh_sv_GW at 900 eV": 18.4}}, {"distance_Å": 1.3, "all_electrons_eV": 41.6, "VASP_eV": {"Sr_sv and Rh at 400 eV": 40.12, "Sr_sv and Rh_pv at 400 eV": 58.2, "Sr_sv_GW and Rh_sv_GW at 900 eV": 48.21}, "error_in_%": {"Sr_sv and Rh at 400 eV": -3.6, "Sr_sv and Rh_pv at 400 eV": 39.9, "Sr_sv_GW and Rh_sv_GW at 900 eV": 15.9}}, {"distance_Å": 1.4, "all_electrons_eV": 24.35, "VASP_eV": {"Sr_sv and Rh at 400 eV": 26.18, "Sr_sv and Rh_pv at 400 eV": 34.53, "Sr_sv_GW and Rh_sv_GW at 900 eV": 27.11}, "error_in_%": {"Sr_sv and Rh at 400 eV": 7.5, "Sr_sv and Rh_pv at 400 eV": 41.8, "Sr_sv_GW and Rh_sv_GW at 900 eV": 11.3}}, {"distance_Å": 1.5, "all_electrons_eV": 13.42, "VASP_eV": {"Sr_sv and Rh at 400 eV": 15.51, "Sr_sv and Rh_pv at 400 eV": 19.1, "Sr_sv_GW and Rh_sv_GW at 900 eV": 14.25}, "error_in_%": {"Sr_sv and Rh at 400 eV": 15.5, "Sr_sv and Rh_pv at 400 eV": 42.3, "Sr_sv_GW and Rh_sv_GW at 900 eV": 6.1}}, {"distance_Å": 1.6, "all_electrons_eV": 6.572, "VASP_eV": {"Sr_sv and Rh at 400 eV": 8.178, "Sr_sv and Rh_pv at 400 eV": 9.586, "Sr_sv_GW and Rh_sv_GW at 900 eV": 6.671}, "error_in_%": {"Sr_sv and Rh at 400 eV": 24.5, "Sr_sv and Rh_pv at 400 eV": 45.9, "Sr_sv_GW and Rh_sv_GW at 900 eV": 1.5}}, {"distance_Å": 1.8, "all_electrons_eV": -0.119, "VASP_eV": {"Sr_sv and Rh at 400 eV": 0.608, "Sr_sv and Rh_pv at 400 eV": 0.751, "Sr_sv_GW and Rh_sv_GW at 900 eV": -0.168}}, {"distance_Å": 2.0, "all_electrons_eV": -2.26, "VASP_eV": {"Sr_sv and Rh at 400 eV": -1.952, "Sr_sv and Rh_pv at 400 eV": -1.952, "Sr_sv_GW and Rh_sv_GW at 900 eV": -2.267}}, {"distance_Å": 2.2, "all_electrons_eV": -2.778, "VASP_eV": {"Sr_sv and Rh at 400 eV": -2.665, "Sr_sv and Rh_pv at 400 eV": -2.665, "Sr_sv_GW and Rh_sv_GW at 900 eV": -2.784}}]}, "notes_on_the_results": {"doubts": ["At 1.8, 2, 2.2 Å a coupled-cluster amplitude is over 0.25, so one determinant describes the pair poorly, and MP2 and CCSD(T) are less sure there.", "At 1.5, 1.6 Å MP2 is over 1.5 eV and over 10% from CCSD(T), so its second order isn't enough there."]}, "run_times": ["a free atom's levels in PySCF, in r²SCAN and then Hartree–Fock, to choose its frozen core, 2 runs (1 atoms): 3 to 23 s each on 16 vCPUs (AMD EPYC).", "all-electron runs of a free atom in PySCF: a search of its configurations in r²SCAN, and then LDA, PBE0, ωB97M-V, Hartree–Fock, MP2 and CCSD(T), 2 runs (1 atoms): 34 to 264 s each on 16 vCPUs (AMD EPYC).", "all-electron runs of the pair at each distance in PySCF: a search of its configurations in r²SCAN, and then LDA, PBE0, ωB97M-V, Hartree–Fock, MP2 and CCSD(T) (2 atoms): 4,716 s on 32 vCPUs (Intel Xeon).", "a search of the pair's configurations, in all-electron Hartree–Fock in PySCF (2 atoms): 2,065 s on 16 vCPUs (AMD EPYC).", "all-electron runs of a free atom in PySCF, from each high-spin filling of its s and d orbitals: r²SCAN, LDA, PBE0, ωB97M-V, Hartree–Fock, MP2 and CCSD(T) (1 atoms): 146 s on 16 vCPUs (AMD EPYC).", "all-electron r²SCAN single points without spin in PySCF, of the pair and its atoms (2 atoms): 215 s on 16 vCPUs (Intel Xeon)."]}